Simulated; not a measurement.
{"formula": "AgCrTiS4", "space_group": "I2_12_12_1", "property": "magnetic ordering temperature, exchange couplings and magnons", "method": {"name": "r²SCAN fit to collinear orders' energies, with a classical Monte Carlo", "program": "The DFT code and UppASD 6.0.2", "known_error": "On insulators in our tests, it came within a quarter of the measured ordering temperature for 8 of 17, and was mostly too high."}, "notes": ["The couplings are from the energies of collinear orders, with the relaxed crystal held. 15 runs were made, in cells of up to 28 atoms. The k-meshes have 32 to 72 points.", "The magnons are from linear spin-wave theory without anisotropy.", "The Curie–Weiss temperature is much rougher than an ordering temperature, and can have the wrong sign where couplings compete.", "A coupling's neighbours are the number of such pairs that an atom of its first site has, on average.", "With the same couplings, quantum spins S would have mean-field and Curie–Weiss temperatures (S + 1)/S times as large as these classical ones.", "For Cr, Mn, Fe and Ni, r²SCAN's couplings are about 1.2 to 2.2 times too strong (judging by Alaei et al., arXiv:2504.15764). Classical spins order too low, which partly hides that in the temperature.", "The remaining notes are on the crystal's structure and ground state.", "r²SCAN can choose the wrong magnetic order, or give one to a crystal that really has none."], "caution": "The crystal's structure or ground state is in some doubt; see the notes after the results.", "values": {"neel_temperature_K": 60, "mean_field_temperature_K": 115, "curie_weiss_temperature_K": 65, "model_keeps_the_order": true, "magnon_bandwidth_meV": 38, "fastest_magnon_speed_km_per_s": 4.5, "slowest_magnon_speed_km_per_s": 2.3, "mean_spins_with_what_they_induce_μB": {"Cr": 3.0}, "chief_couplings": [{"pair": "Cr–Cr", "distance_Å": 3.66, "neighbours": 2, "spins": "parallel", "J_meV": 12.8}, {"pair": "Cr–Cr", "distance_Å": 6.23, "neighbours": 2, "spins": "opposed", "J_meV": 0.36}, {"pair": "Cr–Cr", "distance_Å": 7.24, "neighbours": 4, "spins": "opposed", "J_meV": -1.3}, {"pair": "Cr–Cr", "distance_Å": 7.24, "neighbours": 4, "spins": "opposed", "J_meV": -0.46}, {"pair": "Cr–Cr", "distance_Å": 7.32, "neighbours": 2, "spins": "parallel", "J_meV": -1.2}]}, "structure": {"cell": {"a": 7.219, "b": 7.323, "c": 10.188}, "sites": [["Ag", "4c", 0, 0.25, 0.1273], ["Cr", "4a", 0.4984, 0, 0.25], ["Ti", "4b", 0.25, 0.766, 0], ["S", "8d", 0.003, 0.4764, 0.5114], ["S", "8d", 0.2201, 0.2516, 0.7376]], "relaxed_in": "r²SCAN", "starting_structure": "a calculated one from the Materials Project"}, "ground_state": {"method": "r²SCAN", "program": "dft", "energy_above_hull_meV_per_atom": 4, "magnetic_order": "antiferromagnetic"}, "notes_on_the_results": {"notes": ["They are fitted to E = −Σ J e·e over pairs of unit vectors, so a positive J favours parallel spins. There are 7 couplings, out to 7.3 Å, which take in those of longer bonds. Of the couplings, 2 are too small to tell from none, and taken as none. The fit misses the energies by 0.24 meV per spin, where those energies span 33 meV per spin.", "All of one atom's couplings add up to: Cr +29.7 meV. In such a sum each counts as positive where it favours this order. In the model, parallel spins lie 6.4 meV per spin above this order, with the structure held.", "In the model this order is stable against every small turn, so no spiral, canting or other order lies lower.", "The remaining notes are on the crystal's structure and ground state.", "The crystal's relaxation began in space group C2 with 14 atoms in the primitive cell, and ended within 0.03 Å of the higher symmetry of space group I2_12_12_1.", "Calculated moments can open a gap as narrow as this crystal's in one that is really a metal, as r²SCAN's do in TaSe₂, though a real gap may also be wider."]}, "run_times": {"this_property": ["r²SCAN single point, 13 runs (28 atoms, spin-polarised): from 13 s (32 k-points) to 50 s (36 k-points) on 16 vCPUs, summing to 6.6 min.", "r²SCAN single point, 2 runs (14 atoms, 72 k-points, spin-polarised): 20 s each on 4 vCPUs (AMD EPYC).", "UppASD, classical Heisenberg Monte Carlo temperature scan with the model's ground state and spin waves (4 spins and 28 couplings per cell, supercells of some thousands of spins): 18 s on 16 vCPUs (AMD EPYC).", "Together these used 1.9 vCPU-hours."]}}